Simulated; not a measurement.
{"step": "ring-C5* → CCCCC*", "abbreviations": {"ring-C5": "a ring of bare carbon atoms, C5"}, "face": "Ru(10-15)", "about": "Part of a survey of atoms and small clusters of C, B, Si and P, some with N or O, which a precursor or co-reactant might leave in the thermal atomic layer deposition of Ru on itself. The slab was cut from the crystal at rev-vdW-DF2's lattice (a = 2.711, c = 4.276 Å), and is 7.2 Å thick, with its lowest 50% of atoms held. It has narrow (0001) terraces, between steps of both close-packed sorts. In rev-vdW-DF2's tests of this slab with Cl, CO and an adatom, a finer k-mesh than the energies' moved an energy of adsorption by up to 0.01 eV (0.6%), a wider cell (where the site was the same) by 0.01 eV (0.6%), and more held layers by 0.13 eV (7.0%), where the percentages are of those energies' mean size.", "method": "Plane-wave PAW DFT in our DFT code. rev-vdW-DF2 made the structures and vibrations, from starts that learned potentials proposed, and r²SCAN+rVV10, optB88-vdW and RPBE are single points on those structures. optB88-vdW is close kin to rev-vdW-DF2, so their agreement shows little, and RPBE has no dispersion, so it binds large fragments too weakly. A star marks what is adsorbed. Each fragment is alone in its cell on a clean face, where a film that grows is crowded and rough. Energies are electronic, with no zero-point energy unless they say so. The slab is Ru80, with its lowest 40 atoms held, in a cell of 1.35 nm² by 22.5 Å, with a dipole correction. Its k-mesh is 2×2 shifted for structures and 3×3 for energies, which are extrapolated from a Gaussian smearing of 0.2 eV. Each energy had a search for lower electronic states. rev-vdW-DF2's also tested for a magnet, and the other methods have spin only where it found one. Wavenumbers are with the slab held still, so by the reduced mass the stretch of a bond to one of its atoms is too low, by up to about half where that atom is much the lighter. Reactants and products are each at their lowest found, and apart, from runs that aren't among those timed here. Atoms count as bonded within 1.22 times the sum of their covalent radii plus 0.1 Å, and hollows of different stacking aren't told apart.", "search": "The learned potential PET-MAD began 18 scans and 40 guesses with the bonds half made, and refined the lowest, which it also tried at 24 other places. Another learned potential climbed from 32 copies of the lowest tops. DFT tried 1 of the lowest paths, and a lower one may exist. Moves between sites and conformers are taken to be faster than the step. One calculator jumped between all these structures, which is the likely cause of any warning on its trajectory's energy.", "known_errors": ["Against 15 barriers of small molecules on Ru, Rh, Ir and NiAl, derived from measurements (three are those of functionals that match molecular beams, one of them RPBE), the mean absolute error was 0.41 eV (46% of the mean size) in rev-vdW-DF2, 0.50 (55%) in r²SCAN+rVV10, 0.35 (39%) in optB88-vdW and 0.16 (18%) in RPBE. On average rev-vdW-DF2 put the 7 from the gas 0.56 eV (77%) too low, the 5 splittings on the surface 0.29 eV (31%) too low and the 3 recombinations 0.28 eV (22%) too high. In rev-vdW-DF2, 29 differences between them of over 0.2 eV (0.87 on average) were 58% off, and 86% had the right sign. So rev-vdW-DF2 missed our pass mark (0.2 eV and 25%, with differences under 50% off and 85% right in sign). RPBE met it. Trends between faces are barely tested. No measured case had a halogen, a precursor or a large ligand, or was on Mo or a silicide.", "No measured case had B, Si, P, a bare cluster or a C–C scission, and the error in an energy of formation grows with each atom.", "A random 162 steps were searched again on PET-MAD alone, about three times as hard and from another seed. In rev-vdW-DF2 its top was over 0.1 eV lower (about 14% of a typical barrier) in 24, and that much higher in 11. Only 10 of the lower ones were converged saddles that lead to the products, and those were at most 0.5 eV lower.", "As a test of the program alone, VASP made r²SCAN+rVV10 single points on the same structures for 1099 steps of smaller fragments without spin. Its barriers differed from our DFT code's by a mean 0.004 eV (0.6% of their mean size), and by at most 0.03."], "outcome": "The top is a saddle that was converged on DFT's forces, with a negative curvature along its mode. DFT relaxations from its two sides gave the structures before and after it. Those could stop at 0.05 eV/Å, so either may be a shelf and no true minimum.", "top_above_the_reactants_eV": {"rev-vdW-DF2": 0.17, "r²SCAN+rVV10": 0.16, "optB88-vdW": 0.19, "RPBE": 0.19, "range": "0.03 eV, 17% of their mean size (0.03 eV without RPBE)"}, "reaction_energy_eV": {"rev-vdW-DF2": -1.91, "r²SCAN+rVV10": -2.08, "optB88-vdW": -1.8, "RPBE": -1.76, "range": "0.32 eV, 17% of their mean size (0.28 eV without RPBE)", "signs": "agree"}, "rates": {"about": "By transition-state theory, at kT/h over the highest in free energy of the top and the two sides, with no tunnelling, diffusion or count of equivalent paths. Where two fragments meet, a constant is per site, and is to be multiplied by both coverages. The adsorbate's atoms vibrate harmonically on a rigid slab, with imaginary modes and those under 50 cm⁻¹ raised to that, which understates the entropy of what is loosely bound.", "°C": [200, 300, 400], "forward": {"rev-vdW-DF2_zero_point_change_to_the_top_eV": -0.05, "rev-vdW-DF2_prefactor_over_the_top_at_300_°C_per_s": "1.3e+13", "log10_rate_constant_per_s": {"rev-vdW-DF2": [11.8, 12.1, 12.3], "r²SCAN+rVV10": [11.9, 12.2, 12.4], "optB88-vdW": [11.6, 11.9, 12.1], "RPBE": [11.6, 12.0, 12.2], "range": [0.3, 0.3, 0.3], "range_without_RPBE": [0.3, 0.3, 0.3]}}, "backward": {"rev-vdW-DF2_zero_point_change_to_the_top_eV": -0.02, "rev-vdW-DF2_prefactor_over_the_top_at_300_°C_per_s": "8.5e+12", "log10_rate_constant_per_s": {"rev-vdW-DF2": [-9.0, -5.1, -2.4], "r²SCAN+rVV10": [-10.8, -6.6, -3.7], "optB88-vdW": [-8.2, -4.5, -1.8], "RPBE": [-7.6, -4.0, -1.5], "range": [3.2, 2.6, 2.2], "range_without_RPBE": [2.6, 2.1, 1.9]}}}, "in_rev-vdW-DF2": {"apart": {"ring-C5*": "C to 2 Ru (×4); C to 1 Ru", "CCCCC*": "C to 4 Ru; C to 2 Ru (×2); C to 3 Ru (×2)"}, "along_the_path": {"before": {"eV_against_the_top_on_the_structures_mesh": -0.18, "parting_C2–C3_Å": 1.5, "bonded": "C to 2 Ru (×4); C to 1 Ru"}, "top": {"eV_against_the_top_on_the_structures_mesh": 0.0, "parting_C2–C3_Å": 1.78, "bonded": "C to 2 Ru (×4); C to 1 Ru"}, "after": {"eV_against_the_top_on_the_structures_mesh": -1.85, "parting_C2–C3_Å": 2.97, "bonded": "C to 2 Ru (×2); C to 3 Ru (×2); C to 1 Ru"}}, "at_the_top": {"bonds_to_the_slab_Å": {"C1–Ru(s)": [2.16, 2.27], "C2–Ru(s)": [2.04, 2.09], "C3–Ru(s)": [2.03, 2.08], "C4–Ru(s)": [2.18, 2.27], "C5–Ru(s)": [1.91]}, "own_bonds_Å": {"C1–C2": 1.46, "C2–C3": 1.78, "C3–C4": 1.46, "C1–C5": 1.46, "C4–C5": 1.46}, "bader_charge_e": -1.46, "bader_charges_e": {"C1": -0.23, "C2": -0.39, "C3": -0.38, "C4": -0.23, "C5": -0.23}, "work_function_eV": {"clean": 4.87, "with_it": 5.11}, "d_band_centre_of_the_bonded_atoms_when_clean_eV": -1.43, "largest_move_of_a_slab_atom_Å": 0.17, "wavenumbers_cm-1": "523i 152 271 321 386 404 496 534 593 664 700 899 971 997 1014", "structure_Å": "C1 0.00 0.00 0.85; C2 -1.25 -0.46 0.26; C3 -1.07 -2.23 0.27; C4 0.25 -2.43 0.86; C5 0.67 -1.16 1.43; Ru(s) 1.74 -1.06 -0.15; Ru(s) 1.20 1.56 -0.04; Ru(s) -0.64 -1.32 -1.55; Ru(s) -3.05 -0.21 -0.65; Ru(s) -2.75 -2.91 -0.64; Ru(s) 1.75 -3.72 -0.04"}}, "run_times": ["a search for a fragment's poses with the learned potential PET-MAD (85 atoms): 506 s on 16 vCPUs (Intel Xeon).", "a search for a step's saddles with the learned potential PET-MAD (85 atoms): 722 s on 16 vCPUs (AMD EPYC).", "rev-vdW-DF2 search for a saddle and its ends in our DFT code, with the learned potential PET-MAD choosing the steps (85 atoms): 571 s on 16 vCPUs (Intel Xeon).", "rev-vdW-DF2 relaxation of a slab in our DFT code (80 atoms): 45 s on 16 vCPUs (AMD EPYC).", "rev-vdW-DF2 single point on a slab in our DFT code, with a search for lower electronic states, 3 runs (80 to 85 atoms): 29 to 407 s each on 16 vCPUs (AMD EPYC).", "r²SCAN+rVV10 single point on a slab in our DFT code, with a search for lower electronic states, 2 runs (80 to 85 atoms): 156 to 196 s each on 16 vCPUs (AMD EPYC).", "optB88-vdW single point on a slab in our DFT code, with a search for lower electronic states, 2 runs (80 to 85 atoms): 54 to 72 s each on 16 vCPUs (AMD EPYC).", "RPBE single point on a slab in our DFT code, with a search for lower electronic states, 2 runs (80 to 85 atoms): 37 to 63 s each on 16 vCPUs (AMD EPYC, Intel Xeon).", "searches for saddles and their ends with a learned potential, and not DFT (85 atoms): 15 s on one shared H100.", "rev-vdW-DF2 force constants of an adsorbate by finite differences in our DFT code (85 atoms): 611 s on 16 vCPUs (AMD EPYC)."]}